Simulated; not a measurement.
{"formula": "PrNi2B2C", "space_group": "I4/mmm", "property": "shifts of the vibrations at Γ with pressure", "method": {"name": "harmonic modes at Γ, from force constants by perturbation theory in r²SCAN, in cells with 2% less and more volume, with the shape and atoms relaxed", "program": "Our DFT code, with our own scripts for the modes and their slopes", "known_error": "In our only test on a metal, Sb, the slope was nearly twice the measured one, while in 14 insulators without moments, half of 62 measured slopes, all under 10 cm⁻¹ per GPa, were met within 0.4."}, "notes": ["A Grüneisen parameter is −d ln ν/d ln V, and a slope is that times the frequency over the bulk modulus, both at zero pressure and 0 K.", "In our tests, two codes' Grüneisen parameters differed by up to 0.15 for lines above 170 cm⁻¹, and mostly by up to 0.4 for those from 90 to 150, and none under 90 was compared. For a line near 90 cm⁻¹ that pressure softens fast, they were −5.9 and −4.4.", "In our tests on 20 non-magnetic metals in r²SCAN, 1.5 times the k-points along each axis changed the highest line's Grüneisen parameter by 3% or less in 18, and by 10 and 14% in the other two.", "The k-points can move a metal's low modes far: in our tests a denser mesh raised one by half in one metal, and made a large imaginary one real in another.", "Our tests of these vibrations against measurement had no crystal with a partly filled 4f shell in the core.", "The remaining notes are on the crystal's structure and ground state.", "Pr is calculated as trivalent, with its 4f electrons held in the core, so their moment and levels are left out. Its PAW file is pslibrary's, regenerated with an added f projector that was set by agreement with VASP."], "caution": "Some of these results are doubtful; see the notes after them.", "values": {"highest_mode_slope_cm-1_per_GPa": 6.0, "highest_mode_gruneisen_parameter": 0.86, "least_gruneisen_parameter_of_modes_from_50_cm-1": 0.86, "modes": [{"frequency_cm-1": 137, "symmetry": "Eu", "allowed_in": "infrared", "gruneisen_parameter": 1.5, "slope_cm-1_per_GPa": 1.1, "kinetic_energy_and_motion": "Ni 49%, Pr 47%"}, {"frequency_cm-1": 156, "symmetry": "A2u", "allowed_in": "infrared", "gruneisen_parameter": 2.2, "slope_cm-1_per_GPa": 1.9, "kinetic_energy_and_motion": "Pr 51%, Ni 32%"}, {"frequency_cm-1": 190, "symmetry": "B1g", "allowed_in": "Raman", "gruneisen_parameter": 1.43, "slope_cm-1_per_GPa": 1.5, "kinetic_energy_and_motion": "Ni 100%"}, {"frequency_cm-1": 229, "symmetry": "Eg", "allowed_in": "Raman", "gruneisen_parameter": 1.54, "slope_cm-1_per_GPa": 2.0, "kinetic_energy_and_motion": "Ni 97%"}, {"frequency_cm-1": 370, "symmetry": "A2u", "allowed_in": "infrared", "gruneisen_parameter": 1.03, "slope_cm-1_per_GPa": 2.1, "kinetic_energy_and_motion": "B 47%, Ni 28%, C 25%; shifts B₂C groups"}, {"frequency_cm-1": 404, "symmetry": "Eu", "allowed_in": "infrared", "gruneisen_parameter": 2.3, "slope_cm-1_per_GPa": 5.2, "kinetic_energy_and_motion": "B 48%, C 40%; shifts B₂C groups"}, {"frequency_cm-1": 460, "symmetry": "Eg", "allowed_in": "Raman", "gruneisen_parameter": 2.03, "slope_cm-1_per_GPa": 5.2, "kinetic_energy_and_motion": "B 97%; turns B₂C groups"}, {"frequency_cm-1": 461, "symmetry": "Eu", "allowed_in": "infrared", "gruneisen_parameter": 1.07, "slope_cm-1_per_GPa": 2.7, "kinetic_energy_and_motion": "C 55%, B 41%; bends B₂C groups"}, {"frequency_cm-1": 825, "symmetry": "A1g", "allowed_in": "Raman", "gruneisen_parameter": 0.94, "slope_cm-1_per_GPa": 4.3, "kinetic_energy_and_motion": "B 100%; stretches B–C symmetrically"}, {"frequency_cm-1": 1245, "symmetry": "A2u", "allowed_in": "infrared", "gruneisen_parameter": 0.86, "slope_cm-1_per_GPa": 6.0, "kinetic_energy_and_motion": "C 65%, B 35%; stretches B–C antisymmetrically"}], "bulk_modulus_GPa": 180, "percent_change_of_axes_for_1_percent_of_volume": {"a": 0.3, "c": 0.4}}, "structure": {"cell": {"a": 3.717, "c": 9.913}, "sites": [["Pr", "2a", 0, 0, 0], ["Ni", "4d", 0, 0.5, 0.25], ["B", "4e", 0, 0, 0.3491], ["C", "2b", 0, 0, 0.5]], "relaxed_in": "r²SCAN", "starting_structure": "a calculated one from the Materials Project"}, "ground_state": {"method": "r²SCAN", "program": "our DFT code", "energy_above_hull_meV_per_atom": 0, "magnetic_order_without_4f_moments": "none"}, "notes_on_the_results": {"notes": ["If it's really a metal, free electrons largely hide the infrared lines.", "A separate calculation of its harmonic spectrum, by frozen waves, found no imaginary mode at its own wavevectors."]}, "run_times": {"this_property": ["Our DFT code, r²SCAN relaxation in a fixed cell, 7 runs (6 atoms, 1,600 k-points): from 4 s to 14 s (both of those: 1 step) on 16 vCPUs, summing to 55 s.", "Our DFT code, r²SCAN DFPT Γ-point phonons with their ground state, 3 runs (6 atoms, 1,600 k-points): 94 s to 3.2 min each on 16 vCPUs, summing to 6.3 min.", "Together these used 1.9 vCPU-hours."]}}